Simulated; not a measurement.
{"formula": "Y2Rh4In3", "space_group": "Cmce", "property": "electric field gradients and quadrupole couplings", "method": {"name": "r²SCAN", "program": "dft", "known_error": "In our tests on 74 crystals, 83 quadrupole couplings of various elements lay typically 10% from the measured ones, and within 25% four times in five, though small ones can be far off."}, "notes": ["The gradients are for atoms at rest. Vzz is the tensor's principal value of largest size. A coupling is the size of eQVzz/h, for the isotope's tabulated quadrupole moment Q (Stone, IAEA, INDC(NDS)-0833, 2021). A site's number counts its element's sites in the structure's order.", "Spin–orbit coupling is left out, which can move the gradients at and beside In. In our tests it moved some heavy elements' by next to nothing, and Bi's in Bi₂Se₃ by over half."], "caution": "Some of these results are doubtful; see the notes after them.", "values": {"sites": {"Y": {"Vzz_1e21_V_per_m2": 6.9, "asymmetry": 0.01}, "Rh1": {"Vzz_1e21_V_per_m2": 11.1, "asymmetry": 0.66}, "Rh2": {"Vzz_1e21_V_per_m2": -5.35, "asymmetry": 0.98}, "In1": {"Vzz_1e21_V_per_m2": -14.8, "asymmetry": 0.66, "Vzz_axis": "at 36° to its shortest bond (to Rh)", "isotope": "115In", "quadrupole_coupling_size_MHz": 276, "highest_NQR_line_MHz": 44.2}, "In2": {"Vzz_1e21_V_per_m2": -9.67, "asymmetry": 0.63, "Vzz_axis": "along b (towards a neighbouring Rh)", "isotope": "115In", "quadrupole_coupling_size_MHz": 181, "highest_NQR_line_MHz": 29.1}}}, "structure": {"cell": {"a": 5.881, "b": 16.887, "c": 7.066}, "sites": [["Y", "8f", 0, 0.1005, 0.4154], ["Rh", "8e", 0.25, 0.4238, 0.25], ["Rh", "8f", 0, 0.1621, 0.0328], ["In", "4a", 0, 0, 0], ["In", "8e", 0.25, 0.2641, 0.25]], "relaxed_in": "r²SCAN", "starting_structure": "a guess, made by putting other elements into a known structure and scaling its cell"}, "ground_state": {"method": "r²SCAN", "program": "dft", "energy_above_hull_meV_per_atom": 60, "magnetic_order": "none"}, "notes_on_the_results": {"notes": ["By Löwdin's projections, In1's p orbital along the axis of Vzz holds 0.85 electrons, and the two across it 0.78 each on average; In2's p orbital along the axis of Vzz holds 0.80 electrons, and the two across it 0.68 each on average. These counts move charge from anions to cations, so they compare only between sites with like neighbours, and to about 0.03 electron. In our tests an imbalance of under 0.2 electron followed the gradient poorly.", "At Y, Rh1 and Rh2, a coarser mesh of k-points may change the gradient by up to a quarter, or by 0.04 × 10²¹ V/m² where it is small.", "Where the asymmetry is near 1, Vzz's sign and axis say little."]}, "run_times": {"this_property": ["r²SCAN single point with electric field gradients, 2 runs (18 atoms): 26 s (240 k-points) and 45 s (576 k-points) on 16 vCPUs (Intel Xeon).", "r²SCAN single point (18 atoms, 240 k-points): 36 s on 16 vCPUs (Intel Xeon).", "Together these used 29 vCPU-minutes."]}}